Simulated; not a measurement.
{"formula": "Ti3CuGa2", "space_group": "Cmmm", "property": "Bader charges", "method": {"name": "r²SCAN, with Bader's analysis of the density", "program": "our DFT code", "known_error": "In our tests on over 100 crystals, our DFT code's and VASP's mean charges of an element differed by 0.01 e in the median, and by about 0.3 e at most, in perchlorates, where our DFT code's match a calculation with all the electrons."}, "notes": ["A Bader charge is not an oxidation state: in a salt it's usually smaller, and in an alloy it also counts how the atoms share the space.", "Our own script averages the atoms' charges, and gives any maximum of the density on a bond between two like atoms of a non-metal or metalloid to those atoms.", "Electrons between the atoms, as in an electride, count as an atom's unless the density has a maximum there.", "The remaining notes are on the crystal's structure and ground state.", "r²SCAN can give a metal moments that are too large, or that the real one lacks, and can choose the wrong order."], "values": {"mean_charges_e": {"Ti": 1.05, "Cu": -1.05, "Ga": -1.05}, "mean_basin_volumes_Å3": {"Ti": 11.7, "Cu": 17.2, "Ga": 19.5}}, "structure": {"cell": {"a": 3.942, "b": 11.889, "c": 3.891}, "sites": [["Ti", "2a", 0, 0, 0], ["Ti", "4i", 0, 0.3344, 0], ["Cu", "2c", 0.5, 0, 0.5], ["Ga", "4j", 0, 0.1612, 0.5]], "relaxed_in": "r²SCAN", "starting_structure": "a calculated one from the Alexandria database"}, "ground_state": {"method": "r²SCAN", "program": "our DFT code", "energy_above_hull_meV_per_atom": 23, "magnetic_order": "antiferromagnetic"}, "run_times": {"this_property": ["Our DFT code, r²SCAN single point with Bader charges (12 atoms, 540 k-points, spin-polarised): 32 s on 16 vCPUs (AMD EPYC)."]}}